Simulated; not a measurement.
{"formula": "C16H17N3O3", "space_group": "P-1", "property": "refractive index and optical absorption", "method": {"name": "r²SCAN+rVV10 by independent particles, moved to HSE06's gap, without excitons, local fields, phonons or spin–orbit coupling", "program": "dft", "known_error": "In our tests on three crystals of molecules or rare-gas atoms the refractive index was 6 to 9% too high, partly because their relaxed cells are denser than the measured ones."}, "notes": ["Local fields, which are strong in a molecule or a molecular ion, would lower the index most along its bonds, and can halve the birefringence, though they hardly changed a carbonate's.", "The onsets rest on HSE06's gap, which is too narrow in such crystals, and leave out excitons, which lower a real edge and so take back much of that error, or reverse it. In our two tests, that gap lay 0.3 and 0.4 eV above the measured edge of absorption.", "Coordinates of k are in the reciprocal axes of the conventional cell.", "The remaining notes are on the crystal's structure and ground state.", "In a crystal of molecules, the gap in r²SCAN+rVV10 was typically 35 to 45% narrower than by G₀W₀ in our tests."], "values": {"refractive_index_at_long_wavelengths": 1.72, "electronic_permittivity": 2.97, "refractive_index_at_589_nm": 1.76, "refractive_index_at_589_nm_by_polarisation": {"at 32° from b": 1.67, "at 23° from a": 1.76, "at 40° from c": 1.85}, "birefringence_at_long_wavelengths": 0.155, "birefringence_at_589_nm": 0.18, "abbe_number": 26, "onset_of_direct_absorption_at_1_per_μm_eV": 4.56, "onset_above_band_gap_eV": 0.03, "onset_of_direct_absorption_at_10_per_μm_eV": 4.59, "direct_absorption_at_589_nm_per_μm": 0, "efficiency_of_an_ideal_solar_cell_0.5_μm_thick_by_direct_absorption_percent": 0.0}, "structure": {"cell": {"a": 5.353, "b": 8.374, "c": 16.375, "alpha": 95.36, "beta": 96.63, "gamma": 90.99}, "sites": [["C", "2i", 0.0291, 0.19, 0.0724], ["C", "2i", 0.1128, 0.7647, 0.7935], ["C", "2i", 0.084, 0.1463, 0.2407], ["C", "2i", 0.1396, 0.7416, 0.8768], ["C", "2i", 0.103, 0.1316, 0.3318], ["C", "2i", 0.2245, 0.1002, 0.1059], ["C", "2i", 0.2098, 0.7129, 0.4989], ["C", "2i", 0.2348, 0.2768, 0.7816], ["C", "2i", 0.2533, 0.0788, 0.1898], ["C", "2i", 0.2637, 0.2322, 0.8618], ["C", "2i", 0.3177, 0.5996, 0.4372], ["C", "2i", 0.3615, 0.5992, 0.1068], ["C", "2i", 0.3791, 0.4272, 0.6694], ["C", "2i", 0.3887, 0.556, 0.1872], ["C", "2i", 0.4084, 0.3828, 0.7567], ["C", "2i", 0.4646, 0.2948, 0.9177], ["H", "2i", 0.0573, 0.9362, 0.6517], ["H", "2i", -0.0079, 0.7931, 0.9929], ["H", "2i", 0.0491, 0.7743, 0.4701], ["H", "2i", 0.0764, 0.2295, 0.7382], ["H", "2i", 0.114, 0.2501, 0.3658], ["H", "2i", 0.1437, 0.6414, 0.5445], ["H", "2i", 0.1286, 0.1482, 0.88], ["H", "2i", 0.2465, 0.7127, 0.7544], ["H", "2i", 0.1843, 0.4079, 0.6411], ["H", "2i", 0.2049, 0.5494, 0.0634], ["H", "2i", 0.2911, 0.6688, 0.9011], ["H", "2i", 0.2527, 0.4734, 0.2062], ["H", "2i", 0.3567, 0.0457, 0.0669], ["H", "2i", 0.3483, 0.8039, 0.5283], ["H", "2i", 0.4078, 0.0092, 0.215], ["H", "2i", 0.4365, 0.5516, 0.6655], ["H", "2i", 0.4851, 0.2613, 0.9805], ["O", "2i", 0.2899, 0.4539, 0.4331], ["O", "2i", 0.3038, 0.1033, 0.5854], ["O", "2i", 0.3316, 0.059, 0.3635], ["N", "2i", 0.2922, 0.8972, 0.3542], ["N", "2i", 0.4554, 0.6649, 0.3813], ["N", "2i", 0.4903, 0.832, 0.3854]], "relaxed_in": "r²SCAN+rVV10", "starting_structure": "a measured one from the Crystallography Open Database"}, "ground_state": {"method": "r²SCAN+rVV10", "program": "dft", "energy_above_hull_meV_per_atom": 318, "magnetic_order": "none"}, "notes_on_the_results": {"notes": ["Every transition is moved up by 1.04 eV, which makes the least direct gap 4.56 eV, as in HSE06. The band gap in HSE06 is 4.53 eV, and without phonons nothing is absorbed between the two.", "The transition across r²SCAN+rVV10's least direct gap, at the zone-boundary point k = (0.5, 0, 0), is weak: its Kane energy 2|p|²/m is 0.99 eV, as a mean over polarisations. That is summed over the 2 transitions within about 0.03 eV of the lowest. The first transition at that point whose mean Kane energy is 1 eV or more lies 0.16 eV higher. But absorption is strong just above that gap, so the transition across the least direct gap doesn't describe the edge.", "Some polarisation reaches 1 per μm at 4.56 eV, and at 4.88 eV all of them do, a spread of 0.31 eV. The first polarisation lies at 39° from a and the last at 28° from c, 85° apart.", "Up to 12 eV, the mean ε₂, smoothed by 0.1 eV, has peaks of 2.1 at 4.8 eV, 6.5 at 6.4 eV and 0.70 at 8.0 eV.", "The remaining notes are on the crystal's structure and ground state.", "Its volume ends 5% smaller than in the measured structure from which it began. The calculation leaves out thermal and zero-point expansion."]}, "run_times": {"this_property": ["HSE06 single point with band energies (78 atoms, 8 k-points, bands at 4 k-points): 72 s on 32 vCPUs (Intel Xeon).", "r²SCAN+rVV10 single point with independent-particle optics (78 atoms, 30 k-points, 295 bands, k·p interpolation between the k-points): 41 s on 16 vCPUs (AMD EPYC).", "r²SCAN+rVV10 single point with independent-particle optics (78 atoms, 30 k-points, 1 k-point for the optics, 115 empty bands): 25 s on 16 vCPUs (AMD EPYC).", "Together these used 56 vCPU-minutes."]}}